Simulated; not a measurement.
{"formula": "C18H18N8Pd", "space_group": "P-1", "property": "relaxed structure and formation energy", "method": {"name": "r²SCAN+rVV10", "program": "dft", "known_error": "On molecular and organic crystals with hydrogen in our tests, none with a Hubbard U, it put 14 formation energies 0.1 eV per atom below their measured enthalpies, and made volumes 5% too small, on average. Its competing phases and elements may have used any of our builds. Put on one zero, their energies agreed within 0.13 meV per atom in nine of ten, but about one magnetic run in fifty ended in another state."}, "notes": ["The hull is built from a list of measured and predicted phases of these elements, in the same method. Most of those were relaxed by a learned potential and then loosely by DFT, which in a few left the potential's cell as it was.", "In our tests the cohesive energies of 22 transition metals missed by 0.4 eV per atom on average, and a compound carries its elements' errors in proportion.", "The formation energy leaves out zero-point energy, which matters with so much hydrogen.", "The cohesive energy is relative to free atoms, and not to free molecules.", "An organic compound can lie far above the hull and still keep, since its bonds change only over high barriers.", "The groups are judged by their atoms' distances, and leave out bonds to metals.", "A label such as C1 counts that element's sites, in the structure's order.", "Our list of phases has no other structure of this formula, so none was compared.", "In a crystal of molecules, the gap in r²SCAN+rVV10 was typically 35 to 45% narrower than by G₀W₀ in our tests."], "structure": {"cell": {"a": 4.541, "b": 9.453, "c": 10.408, "alpha": 69.39, "beta": 87.15, "gamma": 78.13}, "sites": [["Pd", "1a", 0, 0, 0], ["C", "2i", 0.0051, 0.1467, 0.566], ["C", "2i", 0.0424, 0.3471, 0.1706], ["C", "2i", 0.0619, 0.0747, 0.7065], ["C", "2i", 0.1207, 0.474, 0.2138], ["C", "2i", 0.2496, 0.7378, 0.4785], ["C", "2i", 0.3128, 0.2287, 0.1688], ["C", "2i", 0.3111, 0.9509, 0.7702], ["C", "2i", 0.3686, 0.7716, 0.2444], ["C", "2i", 0.4388, 0.6964, 0.383], ["N", "2i", 0.1233, 0.8827, 0.201], ["N", "2i", 0.3239, 0.8954, 0.9083], ["N", "2i", 0.4358, 0.2201, 0.051], ["N", "2i", 0.463, 0.1246, 0.2831], ["H", "2i", 0.0639, 0.6043, 0.9314], ["H", "2i", 0.0756, 0.4337, 0.7963], ["H", "2i", 0.1203, 0.7094, 0.7597], ["H", "2i", 0.1608, 0.1118, 0.4949], ["H", "2i", 0.2037, 0.4275, 0.3204], ["H", "2i", 0.2955, 0.5256, 0.1492], ["H", "2i", 0.3027, 0.6814, 0.5872], ["H", "2i", 0.3586, 0.3921, 0.5856], ["H", "2i", 0.5066, 0.7452, 0.1643]], "relaxed_in": "r²SCAN+rVV10", "before_relaxation": {"source": "a measured one from the Crystallography Open Database", "space_group": "P-1", "cell": {"a": 4.573, "b": 9.819, "c": 10.553, "alpha": 71.2, "beta": 86.44, "gamma": 76.93}, "sites": [["Pd", "1a", 0, 0, 0], ["C", "2i", 0.0195, 0.1329, 0.5773], ["C", "2i", 0.0451, 0.3489, 0.1715], ["C", "2i", 0.0724, 0.0669, 0.7125], ["C", "2i", 0.1221, 0.4677, 0.217], ["C", "2i", 0.23, 0.756, 0.4645], ["C", "2i", 0.3104, 0.2315, 0.1678], ["C", "2i", 0.3188, 0.9446, 0.7752], ["C", "2i", 0.3534, 0.7773, 0.2389], ["C", "2i", 0.418, 0.7104, 0.3738], ["N", "2i", 0.1158, 0.8879, 0.1952], ["N", "2i", 0.3271, 0.8948, 0.9093], ["N", "2i", 0.4347, 0.2194, 0.0522], ["N", "2i", 0.4599, 0.1312, 0.2792], ["H", "2i", 0.0456, 0.6067, 0.9172], ["H", "2i", 0.0557, 0.4576, 0.7851], ["H", "2i", 0.1019, 0.6948, 0.7683], ["H", "2i", 0.1502, 0.1028, 0.5155], ["H", "2i", 0.202, 0.4253, 0.3066], ["H", "2i", 0.2689, 0.5108, 0.1583], ["H", "2i", 0.2713, 0.7112, 0.5555], ["H", "2i", 0.4123, 0.3648, 0.5976], ["H", "2i", 0.4785, 0.7443, 0.1769]]}}, "values": {"formation_energy_eV_per_atom": -0.017, "energy_above_hull_meV_per_atom": 184, "cohesive_energy_eV_per_atom": 4.99, "band_gap_eV": 2.45, "gap_is_direct": true, "least_direct_gap_eV": 2.45, "density_g_per_cm3": 1.84, "volume_Å3_per_atom": 9.09, "magnetic_order": "none", "covalent_groups_of_non_metals_per_formula_unit": {"C9H9N4": 2}, "dimensions_of_bonding": 0, "is_polar": false, "nearest_neighbours_Å": {"C–H": 1.08, "C–N": 1.34, "N–N": 1.34, "Pd–N": 1.99}, "neighbours": {"Pd": "4 N (2 at 1.99 and 2 at 2.04 Å) [PdN₄ square, angles 79 to 101°]", "C1, C5 and C9": "1 H at 1.08 to 1.09 Å and 2 C at 1.39 Å (C–C–C 118 to 120°)", "C2": "2 H at 1.09 Å (106° apart) and 2 C at 1.49 and 1.53 Å (C–C–C 112°)", "C3": "1 N at 1.36 Å and 2 C at 1.39 and 1.44 Å", "C4": "3 H at 1.09 Å and 1 C at 1.53 Å", "C6 and C7": "2 N at 1.34 to 1.35 Å and 1 C at 1.44 to 1.49 Å", "C8": "1 H at 1.09 Å, 1 N at 1.34 Å and 1 C at 1.39 Å (N–C–C 121°)", "N1": "2 C at 1.34 and 1.36 Å (120° apart) and 1 Pd at 2.04 Å", "N2": "1 N at 1.34 Å, 1 C at 1.34 Å (N–N–C 108°) and 1 Pd at 1.99 Å", "N3": "1 N at 1.34 Å and 1 C at 1.34 Å (N–N–C 104°)", "N4": "2 C at 1.34 and 1.35 Å (102° apart)", "H1, H2, H3, H4, H5, H6, H7, H8 and H9": "1 C at 1.08 to 1.09 Å"}, "lowest_mixture_of_other_formulas": [{"formula": "NH3", "space_group": "P2_13", "share_of_atoms": 0.444, "formation_energy_eV_per_atom": -0.365, "structure_is_from": "the Materials Project"}, {"formula": "C", "share_of_atoms": 0.367}, {"formula": "C3H6N6", "space_group": "P2_1/c", "share_of_atoms": 0.167, "formation_energy_eV_per_atom": -0.23}, {"formula": "Pd", "share_of_atoms": 0.022}], "energy_above_that_mixture_meV_per_atom": 184}, "measured": ["Measured at an unlisted temperature: a = 4.573 Å, b = 9.819 Å, c = 10.553 Å, α = 71.20°, β = 86.44° and γ = 76.93° (Zakharchenko et al., New Journal of Chemistry, 2019; COD 7058496). The relaxed volume is 6.4% smaller. In the measured cell, the relaxed fractional coordinates put every atom but H within 0.20 Å of its measured place, and every H within 0.38 Å. A measured place of H is often rough, above all where it was found with X-rays, which hardly see H and put it too near the atom that it is bonded to.", "Measured: volume 9.71 Å³/atom (293 K, diffraction)."], "notes_on_the_results": {"notes": ["DFT reaches this structure both by itself and after a learned potential has taken the relaxation's first steps. No distortion of lower symmetry was looked for, except any that an order of spins or orbitals brings, so the crystal may be unstable against one.", "Its volume ends 6% smaller than in the measured structure from which it began. The calculation leaves out thermal and zero-point expansion.", "The strongest bonds, judged by their lengths, form separate PdC₁₈N₈H₁₈ groups, and the shortest contact between those is H–H at 2.02 Å. Between atoms other than H it is C–C at 3.21 Å.", "The formation energy is relative to fcc Pd (ferromagnetic in r²SCAN+rVV10, unlike the real metal; the moments lower that metal by about 10 meV per Pd atom), graphite, N₂ molecules and H₂ molecules.", "No moments survive from a start with parallel spins.", "The band gap is direct, at the zone-boundary point k = (0.5, 0, −0.5). Here k is in the reciprocal axes of the conventional cell."]}, "run_times": {"relaxation_and_ground_state": ["The learned potential PET-MAD, first guess at the structure, which DFT may not use (45 atoms): 26 s on 4 vCPUs (Intel Xeon).", "r²SCAN+rVV10 single point, 2 runs (45 atoms, 24 k-points, spin-polarised): 13 to 15 s each on 16 vCPUs (AMD EPYC).", "r²SCAN+rVV10 relaxation, 5 runs (45 atoms): from 9 s (30 k-points, 2 steps) to 30 s (24 k-points, 15 steps) on 16 vCPUs (AMD EPYC), summing to 88 s.", "r²SCAN+rVV10 single point with band energies, 2 runs (45 atoms, 30 k-points): 12 s (bands at 24 k-points) and 20 s (bands at 105 k-points) on 16 vCPUs (AMD EPYC).", "Together these used 41 vCPU-minutes."]}}